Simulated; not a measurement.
{"formula": "SiC", "space_group": "P3m1", "property": "spin–orbit splittings at the band edges", "method": {"name": "r²SCAN with spin–orbit coupling", "program": "our DFT code", "known_error": "In our tests on 11 semiconductors with no atom heavier than tellurium, r²SCAN's split-off energies were typically 5% under the measured ones (in Carrier and Wei, arXiv:cond-mat/0403409), while its gaps are usually too narrow, and its spin splittings have had only one test against measurement (Sakano et al., arXiv:1205.3005)."}, "notes": ["The bands, and so the gap, were made self-consistent with spin–orbit coupling, with no atom moved.", "The remaining notes are on the crystal's structure and ground state.", "The gap in r²SCAN is typically 20 to 30% too narrow, by our tests."], "caution": "The crystal's structure or ground state is in some doubt; see the notes after the results.", "structure": {"cell": {"a": 3.079, "c": 35.243}, "sites": [["Si", "1a", 0, 0, 0], ["Si", "1a", 0, 0, 0.143], ["Si", "1a", 0, 0, 0.3572], ["Si", "1a", 0, 0, 0.5714], ["Si", "1a", 0, 0, 0.7143], ["Si", "1b", "1/3", "2/3", 0.0715], ["Si", "1b", "1/3", "2/3", 0.2857], ["Si", "1b", "1/3", "2/3", 0.4286], ["Si", "1b", "1/3", "2/3", 0.6429], ["Si", "1b", "1/3", "2/3", 0.8572], ["Si", "1c", "2/3", "1/3", 0.2143], ["Si", "1c", "2/3", "1/3", 0.5], ["Si", "1c", "2/3", "1/3", 0.7857], ["Si", "1c", "2/3", "1/3", 0.9286], ["C", "1a", 0, 0, 0.0536], ["C", "1a", 0, 0, 0.1965], ["C", "1a", 0, 0, 0.4109], ["C", "1a", 0, 0, 0.6249], ["C", "1a", 0, 0, 0.7679], ["C", "1b", "1/3", "2/3", 0.1252], ["C", "1b", "1/3", "2/3", 0.3392], ["C", "1b", "1/3", "2/3", 0.4822], ["C", "1b", "1/3", "2/3", 0.6966], ["C", "1b", "1/3", "2/3", 0.9109], ["C", "1c", "2/3", "1/3", 0.2679], ["C", "1c", "2/3", "1/3", 0.5536], ["C", "1c", "2/3", "1/3", 0.8392], ["C", "1c", "2/3", "1/3", 0.9822]], "relaxed_in": "r²SCAN", "starting_structure": "a measured one from the Crystallography Open Database"}, "values": {"r²SCAN_gap_without_the_coupling_eV": 2.17, "r²SCAN_gap_with_the_coupling_eV": 2.17, "valence_top_at": "Γ", "conduction_bottom_at": "L", "valence_spin_splitting_meV": 0, "valence_spin_splitting_coefficient_α_eV_Å": "under 0.05", "conduction_spin_splitting_meV": 0, "conduction_spin_splitting_coefficient_α_eV_Å": "under 0.05"}, "measured": ["Measured on SiC (hexagonal, c = 1.5117 nm, P63mc): band gap 2.86 eV (300 K).", "Measured on SiC (6H, P63mc): band gap 2.86 eV (298 K, indirect).", "Measured on SiC (4H, P63mc): band gap 3.27 eV (indirect, exciton gap)."], "ground_state": {"method": "r²SCAN", "program": "our DFT code", "energy_above_hull_meV_per_atom": 0, "magnetic_order": "none"}, "notes_on_the_results": {"notes": ["Without the coupling, neither edge is a threefold level that lies clear of the other bands, so no split-off energy is given.", "Spins at the valence edge: the band's two branches lie within 1 meV of each other. Near Γ they have no splitting that is linear in k, or one with a coefficient under 0.05 eV Å.", "Spins at the conduction edge: the band's two branches lie within 1 meV of each other. Near L they have no splitting that is linear in k, or one with a coefficient under 0.05 eV Å.", "The remaining notes are on the crystal's structure and ground state.", "Another structure of this formula is level with the crystal within the error of its estimate. The estimate rests on a stored DFT result in VASP's r²SCAN, shifted by a fit to the scale of our DFT code's r²SCAN. Only the shift depends on a structure that a learned potential relaxed."]}, "run_times": {"this_property": ["Our DFT code, r²SCAN+SOC single point with band energies (28 atoms, 64 k-points, with a search for the band edges over many further k-points): 25 s on 16 vCPUs (AMD EPYC)."]}}